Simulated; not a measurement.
{"formula": "C6H6FN", "space_group": "Pca2_1", "property": "relaxed structure and formation energy", "method": {"name": "r²SCAN+rVV10", "program": "dft", "known_error": "On molecular and organic crystals with hydrogen in our tests, none with a Hubbard U, it put 14 formation energies 0.1 eV per atom below their measured enthalpies, and made volumes 5% too small, on average. Its competing phases and elements may have used any of our builds. Put on one zero, their energies agreed within 0.13 meV per atom in nine of ten, but about one magnetic run in fifty ended in another state."}, "notes": ["The hull is built from a list of measured and predicted phases of these elements, in the same method. Most of those were relaxed by a learned potential and then loosely by DFT, which in a few left the potential's cell as it was.", "The formation energy leaves out zero-point energy, which matters with so much hydrogen, and in our tests those of compounds rich in N–H bonds lay 0.06 to 0.19 eV per atom below their measured enthalpies.", "The cohesive energy is relative to free atoms, and not to free molecules.", "An organic compound can lie far above the hull and still keep, since its bonds change only over high barriers.", "The groups are judged by their atoms' distances, and leave out bonds to metals.", "A label such as C1 counts that element's sites, in the structure's order.", "The formation energy is relative to graphite, H₂ molecules, N₂ molecules and F₂ molecules.", "Our list of phases has no other structure of this formula, so none was compared.", "In a crystal of molecules, the gap in r²SCAN+rVV10 was typically 35 to 45% narrower than by G₀W₀ in our tests."], "values": {"formation_energy_eV_per_atom": -0.213, "energy_above_hull_meV_per_atom": 245, "cohesive_energy_eV_per_atom": 4.92, "band_gap_eV": 2.84, "gap_is_direct": true, "least_direct_gap_eV": 2.84, "density_g_per_cm3": 1.52, "volume_Å3_per_atom": 8.66, "magnetic_order": "none", "covalent_groups_of_non_metals_per_formula_unit": {"C6H6FN": 1}, "dimensions_of_bonding": 0, "is_polar": true, "nearest_neighbours_Å": {"H–N": 1.01, "C–H": 1.08, "C–F": 1.36, "C–N": 1.38}, "neighbours": {"C1, C3, C4 and C6": "1 H at 1.08 to 1.09 Å and 2 C at 1.38 to 1.40 Å (C–C–C 118 to 121°)", "C2": "1 N at 1.38 Å and 2 C at 1.40 Å", "C5": "1 F at 1.36 Å and 2 C at 1.38 Å", "H1, H4, H5 and H6": "1 C at 1.08 to 1.09 Å", "H2": "1 N at 1.01 Å, facing 1 F at 2.50 Å (N–H···F 140°)", "H3": "1 N at 1.01 Å, facing 1 F at 2.95 Å (N–H···F 130°, beyond van der Waals contact)", "N": "2 H at 1.01 Å (112° apart) and 1 C at 1.38 Å", "F": "1 C at 1.36 Å"}, "lowest_mixture_of_other_formulas": [{"formula": "NH4F", "space_group": "P-43m", "share_of_atoms": 0.429, "formation_energy_eV_per_atom": -0.962, "structure_is_from": "our own calculations"}, {"formula": "C", "share_of_atoms": 0.393}, {"formula": "CH4", "space_group": "I-43m", "share_of_atoms": 0.179, "formation_energy_eV_per_atom": -0.258, "structure_is_from": "the Materials Project"}], "energy_above_that_mixture_meV_per_atom": 245}, "measured": ["Measured at 220 K: a = 10.755 Å, b = 5.419 Å and c = 9.046 Å (Chopra et al., Crystal Growth & Design, 2006; COD 4504820). The relaxed volume is 8.1% smaller. In the measured cell, the relaxed fractional coordinates put every atom but H within 0.13 Å of its measured place, and every H within 0.30 Å. A measured place of H is often rough, above all where it was found with X-rays, which hardly see H and put it too near the atom that it is bonded to.", "Measured: volume 9.41 Å³/atom (220 K, diffraction)."], "structure": {"cell": {"a": 10.421, "b": 5.291, "c": 8.792}, "sites": [["C", "4a", 0.0097, 0.1524, 0], ["C", "4a", 0.0662, 0.3751, 0.9452], ["C", "4a", 0.0738, 0.0015, 0.1047], ["C", "4a", 0.1881, 0.4425, -0.0011], ["C", "4a", 0.1943, 0.0739, 0.1539], ["C", "4a", 0.2527, 0.2932, 0.1039], ["H", "4a", 0.0314, 0.8284, 0.1475], ["H", "4a", 0.0397, 0.6976, 0.8217], ["H", "4a", 0.0901, 0.4898, 0.3289], ["H", "4a", 0.085, 0.9031, 0.4609], ["H", "4a", 0.1544, 0.3501, 0.6475], ["H", "4a", 0.2308, 0.6181, 0.9604], ["N", "4a", 0.0066, 0.5195, 0.8348], ["F", "4a", 0.257, 0.9236, 0.2558]], "relaxed_in": "r²SCAN+rVV10", "before_relaxation": {"source": "a measured one from the Crystallography Open Database", "space_group": "Pca2_1", "cell": {"a": 10.755, "b": 5.419, "c": 9.046}, "sites": [["C", "4a", 0.0124, 0.1595, 0], ["C", "4a", 0.0692, 0.3729, 0.9473], ["C", "4a", 0.0721, 0.0109, 0.1024], ["C", "4a", 0.1867, 0.4357, 0.0011], ["C", "4a", 0.1879, 0.0775, 0.1517], ["C", "4a", 0.2462, 0.2889, 0.1041], ["H", "4a", 0.035, 0.874, 0.132], ["H", "4a", 0.04, 0.662, 0.83], ["H", "4a", 0.063, 0.49, 0.336], ["H", "4a", 0.0661, 0.884, 0.462], ["H", "4a", 0.1762, 0.332, 0.642], ["H", "4a", 0.225, 0.589, 0.966], ["N", "4a", 0.0129, 0.5149, 0.8374], ["F", "4a", 0.2465, 0.93, 0.2527]]}}, "notes_on_the_results": {"notes": ["DFT reaches this structure both by itself and after a learned potential has taken the relaxation's first steps. No distortion of lower symmetry was looked for, except any that an order of spins or orbitals brings, so the crystal may be unstable against one.", "Its volume ends 8% smaller than in the measured structure from which it began. The calculation leaves out thermal and zero-point expansion.", "The strongest bonds, judged by their lengths, form separate C₆H₆NF groups, and the shortest contact between those is H–H at 2.15 Å. Between atoms other than H it is C–C at 3.32 Å.", "The NH₄F in the mixture lies 11 meV per atom below a measured form, which is in space group P6_3mc (COD 2107259).", "The relaxed crystal is itself among the listed phases, and the Materials Project or the COD lists a sample in its space group.", "No moments survive from a start with parallel spins.", "The band gap is direct, at the zone-boundary point k = (0, 0.5, 0). Here k is in the reciprocal axes of the conventional cell."]}, "run_times": {"relaxation_and_ground_state": ["The learned potential PET-MAD, first guess at the structure, which DFT may not use (56 atoms): 26 s on 4 vCPUs (AMD EPYC).", "r²SCAN+rVV10 single point, 2 runs (56 atoms, 24 k-points, spin-polarised): 16 to 27 s each on 16 vCPUs (Intel Xeon).", "r²SCAN+rVV10 relaxation, 4 runs (56 atoms): from 10 s (12 k-points, 8 steps) to 39 s (90 k-points, 2 steps) on 16 vCPUs, summing to 85 s.", "r²SCAN+rVV10 single point with band energies, 2 runs (56 atoms, 24 k-points): 10 s (bands at 4 k-points) and 28 s (bands at 59 k-points) on 16 vCPUs (Intel Xeon).", "Together these used 46 vCPU-minutes."]}}